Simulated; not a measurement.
{"formula": "LiTlO2", "space_group": "I4_1/amd", "property": "electric field gradients and quadrupole couplings", "method": {"name": "r²SCAN", "program": "dft", "known_error": "In our tests on 74 crystals, 83 quadrupole couplings of various elements lay typically 10% from the measured ones, and within 25% four times in five, though small ones can be far off."}, "notes": ["The gradients are for atoms at rest. Vzz is the tensor's principal value of largest size. A coupling is the size of eQVzz/h, for the isotope's tabulated quadrupole moment Q (Stone, IAEA, INDC(NDS)-0833, 2021).", "Spin–orbit coupling is left out, which can move the gradients at and beside Tl. In our tests it moved some heavy elements' by next to nothing, and Bi's in Bi₂Se₃ by over half.", "We haven't compared a gradient at Tl with measurement, so the known error doesn't cover it.", "The remaining notes are on the crystal's structure and ground state.", "A real form can lie above another if it is made at high pressure or temperature. DFT can also misrank two forms, as r²SCAN puts rutile above anatase, and hcp Co above bcc."], "structure": {"origin_choice": 2, "cell": {"a": 4.566, "c": 9.166}, "sites": [["Li", "4a", 0, 0.75, 0.125], ["Tl", "4b", 0, 0.25, 0.375], ["O", "8e", 0, 0.25, 0.1301]], "relaxed_in": "r²SCAN", "starting_structure": "a calculated one from the Materials Project"}, "values": {"sites": {"Li": {"Vzz_1e21_V_per_m2": 0.061, "asymmetry": 0.0, "Vzz_axis": "along c (towards a neighbouring O)", "isotope": "7Li", "quadrupole_coupling_size_MHz": 0.059, "highest_NQR_line_MHz": 0.03}, "Tl": {"Vzz_1e21_V_per_m2": -9.18, "asymmetry": 0.0}, "O": {"Vzz_1e21_V_per_m2": -8.05, "asymmetry": 0.43, "isotope": "17O", "quadrupole_coupling_size_MHz": 4.99, "highest_NQR_line_MHz": 1.45}}}, "ground_state": {"method": "r²SCAN", "program": "dft", "energy_above_hull_meV_per_atom": 41, "magnetic_order": "none"}, "notes_on_the_results": {"notes": ["The remaining notes are on the crystal's structure and ground state.", "The crystal lies 41 meV per atom above another structure of this formula, one from our own calculations in space group P4/nmm.", "At its size, the gap in r²SCAN is typically 20 to 40% too narrow, by our tests, and can be under half the real one."]}, "run_times": {"this_property": ["r²SCAN single point with electric field gradients (8 atoms, 400 k-points): 5 s on 4 vCPUs (AMD EPYC)."]}}